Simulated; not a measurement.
{"formula": "Ba2Sn3O8", "space_group": "C2/m", "property": "point defect", "of": {"defect": "interstitial Sn"}, "method": {"name": "DD-RSH-CAM supercell at one k-point, with the atoms held where r²SCAN left them after a search in PBEsol, and corrected for its size", "program": "VASP 6.6.1, with our DFT code for the band gap and the permittivities, and pydefect 0.10.1 for the correction", "known_error": "This sort of defect wasn't checked systematically, but donors' levels deeper than 0.1 eV were 0.4 eV from measured ones on average, and anion vacancies' 0.2 eV."}, "notes": ["Charges from +4 to 0 were calculated, in a supercell of 65 atoms whose images lie 10.2 Å apart. There, at one mean-value k-point, away from Γ, VASP relaxed 20 defect structures with PBEsol, and then, with r²SCAN, the best at each charge that the defect held. A relaxation stops, often at its first step in the second functional, once it is predicted to gain under 4 meV more in the first or 8 meV in the second, and that gain is counted. One that runs out of steps may have up to 50 meV left. The size correction (after Kumagai and Oba) uses a static permittivity of 9.3 to 10.4 by axis.", "Each charge's spin was chosen at a k-point that splits degenerate levels, and in PBEsol unless another came close there, so a higher one may be the true one. Only its likeliest places were calculated, so a lower one may have been missed. Only the nearest neighbours are listed, so longer bonds may be left out.", "In our tests on nine oxides of Zn, Cd or main-group metals, DD-RSH-CAM's gap was always wider than the measured one, by 0.7 eV on average. So this gap may be too wide, and levels may lie nearer one edge or both than is given.", "The remaining notes are on the crystal's structure and ground state.", "The gap in r²SCAN is typically 20 to 30% too narrow, by our tests."], "caution": "Some of these results are doubtful; see the notes after them.", "values": {"host_band_gap_eV": 5.52, "stable_charges": null, "transition_levels": [{"charges": "+4/+1", "above_valence_band_eV": null, "below_conduction_band_eV": null}, {"charges": "+1/0", "above_valence_band_eV": 5.14, "below_conduction_band_eV": 0.38}]}, "structure": {"cell": {"a": 12.628, "b": 6.49, "c": 5.475, "beta": 110.01}, "sites": [["Ba", "4i", 0.2822, 0, 0.832], ["Sn", "2a", 0, 0, 0], ["Sn", "4h", 0, 0.2594, 0.5], ["O", "4i", 0.0914, 0, 0.4031], ["O", "4i", 0.3966, 0, 0.5215], ["O", "8j", 0.0929, 0.2169, 0.8853]], "relaxed_in": "r²SCAN", "starting_structure": "a calculated one, made by putting other elements into a structure from the Materials Project or the Crystallography Open Database and relaxing it with the learned potential PET-OMat"}, "ground_state": {"method": "r²SCAN", "program": "our DFT code", "energy_above_hull_meV_per_atom": 46, "magnetic_order": "none"}, "notes_on_the_results": {"notes": ["VASP then ran DD-RSH-CAM on six of the defect's structures and on the perfect cell, with the atoms held. Those are the states that were stable in r²SCAN or might become so, and the hybrid hasn't tested any other charge. The valence-band top is the perfect cell's highest level, moved by r²SCAN's step from its k-point to the true top, and the gap of 5.5 eV is DD-RSH-CAM's by our DFT code. These values leave out spin–orbit coupling, which hardly changes the ground state's gap. DD-RSH-CAM's share of exact exchange falls from 100% at short range to 28% at long range, which is the inverse of the crystal's electronic permittivity, and is half way between at 0.4 Å.", "The study in r²SCAN has these doubts. At a charge of +3 the electron is loosely trapped. In our tests such ones came out up to 1.1 eV deeper than in HSE06, so that charge's energy and levels aren't settled. The closed shell at a charge of +2 came out unstable beside a stable open one, from whose structure it wasn't started. So a lower form or spin of it may have been missed, and its energy and levels aren't settled. Whether a charge more negative than +3 is stable isn't known, since that turns on an energy that this method can't give. The hybrid ran only on its structures, so a level beside a charge of +2 isn't settled here either.", "As the Fermi level rises through the gap, the defect's charge seems to go from +4 to +1, then 0. (+4/+1) isn't settled, and came out 4.04 eV above the valence-band top and 1.48 eV below the conduction-band bottom. It takes more than one electron at once (negative U), and there the charge +3 lies 0.39 eV higher and +2 lies 0.27 eV higher. (+1/0) lies 5.14 eV above the valence-band top and 0.38 eV below the conduction-band bottom. No negative state was found to be stable in the gap.", "Counting from the valence-band top, the study from r²SCAN's energies, in HSE06's gap of 3.9 eV, has (+4/+3) at 2.41 eV; (+3/+1) unsettled at 2.83 eV; (+1/0) at 3.81 eV. That puts (+4/+3) 1.45 eV and (+1/0) 0.06 eV below HSE06's conduction-band bottom. That study's energy at a charge of +3 isn't plain r²SCAN's, whose self-interaction tends to spread a carrier. The trapped electron's energy is taken from its orbital, as calculated in the same structure without that carrier. Not all of that study's levels are settled.", "At a charge of +1, with one unpaired electron and 67% of the atoms' spin on one Sn, it has 2 O at 2.13 to 2.24 Å. At a charge of 0, it has 2 O at 2.09 to 2.21 Å, and 2 O atoms have moved 0.7 to 0.9 Å off their sites. At a charge of +4, it has 6 O at 2.08 to 2.11 Å.", "At a charge of +1, DD-RSH-CAM leaves a force of 0.7 eV/Å, net of any in the perfect cell, on an atom, so that state might gain up to some tenths of an eV by relaxing. With self-interaction taken out, the study in r²SCAN traps an electron 1.45 eV from the conduction-band bottom, at a charge of +3. Methods can differ by half an eV or more on such a carrier, even on one structure.", "No run was made at a negative charge, since the search stops where PBEsol shows no level of the defect's own for more electrons, so such a state isn't ruled out."]}, "run_times": {"this_property": ["Our DFT code, r²SCAN DFPT permittivity and Born charges with their ground state (13 atoms, 48 k-points, further k-points of its own for the field's response): 17 s on 4 vCPUs (AMD EPYC 9R45).", "Our DFT code, RPA@r²SCAN dielectric matrix at one q-point with its ground state (13 atoms, 4 k-points, 879 empty bands, 150 eV screening cutoff): 28 s on 16 vCPUs (AMD EPYC).", "Our DFT code, DD-RSH-CAM single point (13 atoms, 48 k-points): 66 s on 16 vCPUs (AMD EPYC).", "Our DFT code, DD-RSH-CAM's screened stand-in single point with band energies (13 atoms, 48 k-points, bands at 3 k-points): 2.7 min on 16 vCPUs (AMD EPYC).", "Our DFT code, r²SCAN single point (13 atoms, 48 k-points): 6 s on 4 vCPUs (AMD EPYC 9R45).", "Our DFT code, HSE06 single point with band energies (13 atoms, 48 k-points, bands at 3 k-points): 82 s on 16 vCPUs (AMD EPYC).", "Our DFT code, r²SCAN single point with band energies (13 atoms, 100 k-points, bands at 4 k-points): 16 s on 4 vCPUs (AMD EPYC).", "Our DFT code, r²SCAN DFPT Γ-point phonons, permittivity and Born charges with their ground state (13 atoms, 48 k-points, further k-points of its own for the field's response): 29 s on 16 vCPUs (AMD EPYC).", "pydefect, finite-size charge corrections, 28 runs: 2 to 4 s each on 4 vCPUs (AMD EPYC), summing to 63 s.", "Its runs, timed or not, include those on the perfect crystal, and the semilocal search for the defect's structures."]}}